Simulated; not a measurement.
{"formula": "YFeO3", "space_group": "Pnma", "property": "the electronic and static permittivities, Born charges and optical vibrations at Γ", "method": {"name": "the dielectric response, starting from the crystal as relaxed in r²SCAN+U (U = 2.5 eV on Fe)", "program": "our DFT code", "run_in": "PBEsol+U", "as_run": ["Perturbation theory here doesn't take r²SCAN+U with spin, so the crystal was relaxed again in PBEsol+U, with a U of 3.5 eV on Fe. Its cell is then 1.2% smaller, and its gap on the k-mesh is 2.04 eV."], "by_quantity": ["birefringence: PBEsol+U, of the electrons alone, at long wavelengths, on the crystal relaxed again in that, with a U of 3.5 eV on Fe; in size", "electronic permittivity, static permittivity: PBEsol+U, on the crystal relaxed again in that, with a U of 3.5 eV on Fe", "refractive index: PBEsol+U, of the electrons alone, at long wavelengths, on the crystal relaxed again in that, with a U of 3.5 eV on Fe"], "in_general": "Perturbation theory gives the electronic permittivity and Born charges, without dispersion corrections. Where it can't take the ground state's functional, the crystal is relaxed in another. Harmonic vibrations give the ions' part. Against measurements, r²SCAN's electronic permittivity was typically 5% off (HSE06's 2%), at worst 31% high or 66% low, and the top frequency 3%. Across 120 crystals, r²SCAN's static permittivity was typically 4% off below 20, and 21% above. Our DFT code gives the electrons' response and force constants. A repeat uses VASP. Our own scripts take slopes where VASP gives only forces or Berry phases, impose symmetry and sum rules, find the modes, and apply Gonze and Lee's formulas.", "caveats": ["In our tests on other crystals, without a U, PBEsol's electronic permittivity was typically 10% above measurement, and more at narrow gaps."]}, "notes": ["Our DFT code calculated the response to a field and the vibrations at Γ by perturbation theory in PBEsol+U, for the relaxed crystal, in its magnetic order."], "structure": {"cell": {"a": 5.601, "b": 7.629, "c": 5.285}, "sites": [["Y", "4c", 0.0687, 0.25, 0.4811], ["Fe", "4a", 0, 0, 0], ["O", "4c", 0.459, 0.25, 0.6127], ["O", "8d", 0.1958, 0.558, 0.6929]], "relaxed_in": "r²SCAN+U (U = 2.5 eV on Fe)", "starting_structure": "a measured one from the Crystallography Open Database"}, "values": {"electronic_permittivity": 6.41, "static_permittivity": 27.5, "refractive_index": 2.532, "birefringence": 0.08, "lowest_optical_vibration_at_Γ_in_cm⁻¹": 91, "highest_vibration_at_Γ_without_the_longitudinal_shift_in_cm⁻¹": 622, "highest_vibration_at_Γ_with_the_longitudinal_shift_in_cm⁻¹": 627}, "notes_on_the_results": {"notes": ["Perturbation theory here doesn't take r²SCAN+U with spin, so the crystal was relaxed again in PBEsol+U, with a U of 3.5 eV on Fe. Its cell is then 1.2% smaller, and its gap on the k-mesh is 2.04 eV. In our tests on other crystals, without a U, PBEsol's electronic permittivity was typically 10% above measurement, and more at narrow gaps.", "Electronic permittivity ε∞, with the ions held: 6.65 along a, 6.24 along b and 6.35 along c, with a mean of 6.41. Well below the gap and above the vibrations, the mean gives a refractive index of 2.532, and the birefringence is 0.080.", "Born charges in e, as means over directions: Y +3.85, Fe +4.07, O1 −2.65 (principal values −3.27, −2.77 and −1.92), O2 −2.63 (principal values −3.44, −2.34 and −2.12).", "Static permittivity, with the ions free and the cell held: 25.9 along a, 29.1 along b and 27.6 along c, with a mean of 27.5. Of the 21.1 that the ions add to the mean, 3.10 comes from the vibration at 310 cm⁻¹ (kinetic energy 53% Fe and 45% O), 2.85 from that at 246 cm⁻¹ (66% Fe and 31% O) and 2.37 from that at 234 cm⁻¹ (55% O, 35% Fe and 10% Y). The lowest vibration that adds 0.1 or more is at 135 cm⁻¹ (63% Y and 32% Fe), and adds 0.11. The polar vibrations' mean frequency, weighted by what each adds and taken over inverse squares, is 231 cm⁻¹.", "Optical vibrations at Γ, without the longitudinal shift, run from 91 to 622 cm⁻¹, and number 57. The lowest one's kinetic energy is 59% Y, 24% O and 17% Fe, and the highest one's 100% O. With the field that a long polar wave brings, the highest frequency in any direction is 627 cm⁻¹, and that vibration's kinetic energy is 79% O and 13% Fe."]}, "run_times": {"this_calculation": ["Our DFT code, PBEsol+U single point (20 atoms, 36 k-points, spin-polarised): 10 s on 4 vCPUs (AMD EPYC).", "Our DFT code, PBEsol+U single point (20 atoms, 180 k-points, spin-polarised): 11 s on 16 vCPUs (AMD EPYC).", "Our DFT code, PBEsol+U relaxation (20 atoms, 36 k-points, spin-polarised, 6 steps): 17 s on 16 vCPUs (AMD EPYC).", "Our DFT code, PBEsol+U single point with band energies, 2 runs (20 atoms, 180 k-points, spin-polarised): 22 s (bands at 102 k-points) and 23 s (bands at 5 k-points) on 16 vCPUs.", "Our DFT code, PBEsol+U DFPT Γ-point phonons, permittivity and Born charges with their ground state (20 atoms, 72 k-points, 288-point k-mesh for the field's response in a reduced basis, spin-polarised): 15 min on 16 vCPUs (AMD EPYC).", "Together these used 4.2 vCPU-hours."]}}